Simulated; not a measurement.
{"series": "Sr through sheets with one metal vacancy", "what_changes": "the sheet", "about": "These values are gathered from the members' own records, and the series may have further members that aren't given here. A pair of members is compared in the methods that have both. The methods disagree on it if two put it in opposite orders, each by more than any stated margin, and it's otherwise too close to tell if one is within that margin. Signs are counted likewise. A percentage is null where the mean size is within the margin. Agreement between methods doesn't show that they're right.", "quantities": [{"quantity": "the barrier for one neutral atom to pass through, from where it lands on the upper face (0 where it falls into the opening; a low one can hide a deep trap, as it leaves out the energy to get away), in eV"}, {"quantity": "the atom's binding energy in the deepest minimum that was found at the opening with the sheet's atoms in their places, from the free atom (positive where it binds), in eV", "methods_and_checks": ["Plane-wave PAW DFT in our DFT code, on a neutral, free-standing sheet. r²SCAN+rVV10 (in TaS₂ and NbS₂, rev-vdW-DF2) relaxed the minima and paths, which the learned potential PET-MAD-S 1.6 proposed, and the other functionals are single points at its structures. The barriers are unchecked, as we found no measured one for a metal's passage through a known opening. Against related measurements, mostly on supported sheets or bulk crystals, r²SCAN+rVV10 missed two of our marks. Taking a top under the free atom's energy plus 0.3 eV as passable, it gave 4 of 5 reported outcomes (3 of them inferred with DFT's help), but not the only one that was blocked, Au at bilayer silica. For K on graphene it gave a binding 46% (0.46 eV) stronger, and a height just over 7% lower, than those on graphite, against marks of 25% and 7%. It met our marks on 6 bond lengths in graphene's holes (1.2% off on average; 4 are EXAFS fits of N-doped carbon powders) and on adatoms' sites and magnetism (5 of 6 right, but not Co's site). The search can miss a lower path or minimum. A second one, with other random starts and twice the effort, moved 5 of 58 random cases' barriers by over 0.1 eV: one down by 0.4 eV (53%), and four up by 8 to 14%. Another learned potential led DFT to a barrier over 0.1 eV lower in 2 of 27 (by 4 to 5%), and to such a deeper minimum in 1 of 28 (by 7% of its binding). Cells about twice as large moved 10 barriers by 0.05 eV on average (1.5% of their mean, but 45% of the smallest), and their binding energies by up to 7%, though the cases that depend most on the k-mesh weren't among them. In 4 cases VASP, on the same structures, differed by up to 0.02 eV in the barrier (at most 8%) and up to 0.13 eV in the binding energy (29% of that one)."], "members": [{"member": "monolayer 1H-MoSe₂", "r²SCAN+rVV10": 5.15, "HSE06+rVV10": 5.42, "rev-vdW-DF2": 4.45, "RPBE": 3.61}, {"member": "monolayer 1H-MoS₂", "r²SCAN+rVV10": 5.44, "HSE06+rVV10": 5.58, "rev-vdW-DF2": 4.66, "RPBE": 4.1}, {"member": "monolayer 1H-MoTe₂", "r²SCAN+rVV10": 4.29, "HSE06+rVV10": 4.36, "rev-vdW-DF2": 3.7, "RPBE": 3.06}, {"member": "monolayer 1H-TaS₂", "rev-vdW-DF2": 5.27, "r²SCAN+rVV10": 5.94, "RPBE": 4.91}, {"member": "monolayer 1H-WS₂", "r²SCAN+rVV10": 5.02, "HSE06+rVV10": 5.05, "rev-vdW-DF2": 4.32, "RPBE": 3.72}, {"member": "monolayer 1T-PtSe₂", "note": "At the landing from above the guest has pulled one of the sheet's atoms from its place, so the opening has changed.", "r²SCAN+rVV10": 6.46, "HSE06+rVV10": 6.22, "rev-vdW-DF2": 5.56, "RPBE": 4.9}], "agreement": {"margin": 0.1, "all methods": {"on_each_member's_sign": {"agree": 6, "disagree": 0}, "on_each_pair's_order": {"agree": 13, "disagree": 1, "too_close_to_tell": 1}}, "rev-vdW-DF2 against r²SCAN+rVV10": {"on_each_member's_sign": {"agree": 6, "disagree": 0}, "on_each_pair's_order": {"agree": 15, "disagree": 0}, "mean_difference": -0.723, "mean_absolute_difference_as_percent_of_the_mean_size": 13.4, "mean_absolute_difference_in_changes_between_members_as_percent_of_their_mean_size": 13.5}, "RPBE against r²SCAN+rVV10": {"on_each_member's_sign": {"agree": 6, "disagree": 0}, "on_each_pair's_order": {"agree": 13, "disagree": 1, "too_close_to_tell": 1}, "mean_difference": -1.33, "mean_absolute_difference_as_percent_of_the_mean_size": 24.8, "mean_absolute_difference_in_changes_between_members_as_percent_of_their_mean_size": 26.0}, "HSE06+rVV10 against r²SCAN+rVV10": {"on_each_member's_sign": {"agree": 5, "disagree": 0}, "on_each_pair's_order": {"agree": 10, "disagree": 0}, "mean_difference": 0.054, "mean_absolute_difference_as_percent_of_the_mean_size": 2.8, "mean_absolute_difference_in_changes_between_members_as_percent_of_their_mean_size": 23.7}}}]}